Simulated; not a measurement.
{"fragment": "TaBr5", "formula": "TaBr5", "covered_by": "CH3*, 10 in the cell, or 6.5 a nm²", "face": "TaSi₂(10-12)", "about": "Part of a network of reactions for the thermal atomic layer deposition of TaSi2 on itself. The slab was cut from the crystal at rev-vdW-DF2's lattice (a = 4.800, c = 6.586 Å), and is 7.6 Å thick, with its lowest 52% of atoms held and Si outermost. In rev-vdW-DF2 it had the lowest surface energy of 24 endings of 6 low-index faces that aren't polar, each in its smallest cell, at chemical potentials midway between those of the film's equilibria with its two neighbouring solids. In rev-vdW-DF2's tests of this slab with Cl, CO and an adatom, a finer k-mesh than the energies' moved an energy of adsorption by up to 0.009 eV (0.6%), a wider cell (where the site was the same) by 0.01 eV (0.7%), and more held layers by 0.06 eV (3.8%), where the percentages are of those energies' mean size.", "method": "Plane-wave PAW DFT in our DFT code. rev-vdW-DF2 made the structures and vibrations, from starts that learned potentials proposed, and r²SCAN+rVV10, optB88-vdW and RPBE are single points on those structures. optB88-vdW is close kin to rev-vdW-DF2, so their agreement shows little. RPBE has no dispersion, so it binds large fragments too weakly, to the slab and to each other. A star marks what is adsorbed. Energies are electronic, with no zero-point energy unless they say so. PET-MAD ran with D3 dispersion. The slab is Ta27Si60, with its lowest 45 atoms held, in a cell of 1.53 nm² by 27.5 Å, with a dipole correction. Its k-mesh is 2×2 shifted for structures and 3×3 shifted for energies, which are extrapolated from a Gaussian smearing of 0.2 eV. Each energy had a search for lower electronic states. rev-vdW-DF2's also tested for a magnet, and the other methods have spin only where it found one. In a bond or a structure the slab's atoms are marked (s) and the layer's (l), and z is from the slab's highest atom under the layer alone. Atoms count as bonded within 1.22 times the sum of their covalent radii plus 0.1 Å, and hollows of different stacking aren't told apart. Wavenumbers are with the slab held still, so by the reduced mass the stretch of a bond to one of its atoms is too low, by up to about half where that atom is much the lighter. The layer is held still too, so the stretch of a heavy atom's bond to one of its light atoms can be several times too low. The layer's copies are spectators, and whatever the equation names is added to them. Every structure has that same count, which stay whole on the slab but are arranged anew, and its energy is taken against the layer alone, as its own search arranged it, which needn't be the lowest way. What is added can squeeze the spectators into the rest of a small cell, which can cost more than on a wide face at this coverage. Only a metal atom that is added, bare or in a complex, may bond to spectators, and not if one of its ligands is their like. Any other bond to one counts as another species, and so as another step. Whether such a layer would form, or last at a process's temperature, isn't tested here.", "the_layer_alone_in_rev-vdW-DF2": {"copies_by_their_bonds": {"C to 1 Si": 6, "C to 1 Si and 1 Ta; H to 1 Ta": 4}, "it_rebuilds_the_face": "It moves atoms of the slab by up to about 0.9 Å."}, "known_errors": ["Against 9 binding energies of H, O and small molecules on Ru, Rh and Ir, derived from measurements, the mean absolute error was 0.33 eV (29% of the mean size) in rev-vdW-DF2, 0.49 (43%) in r²SCAN+rVV10, 0.33 (29%) in optB88-vdW and 0.29 (25%) in RPBE. In rev-vdW-DF2, all of them were too strong. RPBE's error is mostly that of NH₃ and two alkanes, which it binds too weakly or not at all. In rev-vdW-DF2, 7 differences between them of over 0.2 eV (0.61 on average) were 25% off, and 100% had the right sign. So rev-vdW-DF2 missed our pass mark (0.2 eV and 25%, with differences under 50% off and 85% right in sign). Trends between faces are barely tested. No measured case had a halogen, a precursor or a large ligand, or was on Mo or a compound.", "In all 26 whole reactions that were checked against tabulated enthalpies (of metal halides, carbonyls and RuO₄), all four methods put the way from the gaseous precursor to the film too far uphill, by a mean 1.6 to 1.9 eV a molecule (47% to 57% of the mean size). Their spread doesn't show this error, and how it's shared among the steps is unknown.", "That check is of clean faces. Among spectators only two values were checked, water's binding among O on Ru and CO's barrier to burning among O on Rh (with 0.44 of a layer, against the measured 0.5), and the mean absolute error was 0.18 eV (20% of the mean size) in rev-vdW-DF2, 0.33 (37%) in r²SCAN+rVV10, 0.18 (21%) in optB88-vdW and 0.27 (30%) in RPBE. These are too few for a pass.", "A lower arrangement may exist. A fragment that is no step's reactant has seldom had such a start.", "Of 161 random states and tops on covered faces, a search twice as long from another seed found one lower by over 0.1 eV for 29 (18%), by 1.12 eV at most, and only a higher one for 25. It found one for 1 of the 2 that had none.", "In 14 random cases with no spin in the narrower cells, VASP's r²SCAN+rVV10 gave the saddles' heights over their two ends within 0.008 eV of this program's on average (1.0% of their mean size), and 0.04 eV at worst."], "search": "The learned potential PET-MAD relaxed 112 starts, and then 64 changes to the lowest. The starts brought the free molecule down onto the layer or into a hole in it, or took its poses from the clean face, so a lower form may lie behind a barrier. One more had DFT's state on the clean face, held while the spectators settled. Some were set aside, as one of the slab's atoms left its site (17 starts); it broke up (7 starts). Another learned potential relaxed the lowest again. DFT relaxed 6 of the proposed structures.", "reaction": "TaBr5(g) → TaBr5*", "its_energy_eV": {"covered": {"rev-vdW-DF2": -0.72, "r²SCAN+rVV10": -0.93, "optB88-vdW": -0.9, "RPBE": 0.33, "range": "1.26 eV, 175% of their mean size (0.21 eV without RPBE)", "signs": "differ, but only by RPBE's"}, "clean": {"rev-vdW-DF2": -2.17, "r²SCAN+rVV10": -2.22, "optB88-vdW": -1.99, "RPBE": -0.33}}, "rise_from_the_clean_face_eV": {"rev-vdW-DF2": 1.45, "r²SCAN+rVV10": 1.29, "optB88-vdW": 1.09, "RPBE": 0.66, "range": "0.79 eV, 70% of their mean size (0.36 eV without RPBE)", "signs": "agree"}, "entrance": {"about": "A rough estimate of what it costs to get through the layer. PET-MAD pressed the molecule through the layer onto the slab and lifted it off in several ways, and DFT relaxed only the highest point of the lowest one or two, with the height of its centre held and springs that keep its bonds from stretching far, which can raise it. A point whose layer then moved by over 0.8 Å is passed over, so the easiest way in may be lower. It lay 2.6 Å from the slab. That is no saddle, it includes any rearranging of the layer, and the factor has no entropy. In rev-vdW-DF2 it takes 2.3 eV/Å to hold it there, so it's on a steep slope, and the top lies elsewhere. The layer moved by up to 0.3 Å in that relaxation, so a point further in may lie higher.", "above_the_free_molecule_eV": {"rev-vdW-DF2": 1.19, "r²SCAN+rVV10": 0.96, "optB88-vdW": 1.12, "RPBE": 3.41, "range": "2.45 eV, 147% of their mean size (0.23 eV without RPBE)", "signs": "agree"}, "°C": [200, 300, 400], "log10_Boltzmann_factor": {"rev-vdW-DF2": [-12.6, -10.4, -8.9], "r²SCAN+rVV10": [-10.2, -8.4, -7.2], "optB88-vdW": [-12.0, -9.9, -8.4], "RPBE": [-36.3, -30.0, -25.5], "range": [26.1, 21.6, 18.3], "range_without_RPBE": [2.4, 2.0, 1.7]}}, "in_rev-vdW-DF2": {"bonded": "it lies clear of the slab", "bonded_on_the_clean_face": "Ta to 4 Si and 2 Ta; Br to 1 Si (×2); Br to 1 Ta (×2)", "bonds_to_the_slab_Å": "none, and the nearest contact is 4.36 Å", "own_bonds_Å": {"Ta1–Br2": 2.49, "Ta1–Br3": 2.5, "Ta1–Br4": 2.48, "Ta1–Br5": 2.52, "Ta1–Br6": 2.4}, "bader_charge_e": -0.37, "bader_charges_e": {"Ta1": 2.02, "Br2": -0.49, "Br3": -0.49, "Br4": -0.49, "Br5": -0.51, "Br6": -0.4}, "work_function_eV": {"the_layer_alone": 3.65, "with_it": 4.35}, "moment_of_the_cell_μB": 0.42, "wavenumbers_cm-1": "8 12 15 21 23 31 43 57 83 90 97 106 116 177 213 227 241 269", "to_the_nearest_spectators_Å": ["Br2–H(l) 2.92", "Br4–H(l) 3.00", "Br4–H(l) 3.01"], "structure_Å": "Ta1 0.00 0.00 4.77; Br2 1.93 1.38 4.02; Br3 -1.36 2.10 4.80; Br4 -1.92 -1.11 3.65; Br5 1.34 -2.05 4.19; Br6 0.01 -0.35 7.15; H(l) 2.71 -0.40 1.83; H(l) -2.52 -3.35 1.75; H(l) -4.35 -0.21 2.10"}, "notes": ["TaBr5* is bound differently on the clean face (Ta to 4 Si and 2 Ta; Br to 1 Si (×2); Br to 1 Ta (×2)), so the two faces' values are of unlike states."], "doubts": ["Some of these results are doubtful; see the notes after them."], "notes_on_the_results": {"doubts": ["TaBr5*, with the layer, moves an atom of the slab by about 1.17 Å, so it doesn't simply lie on the face as that was cut.", "In rev-vdW-DF2 1 of 4 starts of TaBr5* on the clean face didn't stay as they were. The lowest of those became TaBr4* + Br*, 0.38 eV above the given state, which may be short-lived."]}, "run_times": ["a search for a fragment's layers with the learned potential PET-MAD (167 atoms): 6,184 s on 16 vCPUs (AMD EPYC).", "anneals by molecular dynamics, and relaxations with a learned potential, and not DFT (127 atoms): 109 s on one shared H100.", "relaxations with a learned potential, and not DFT, 2 runs (127 to 133 atoms): 2 s each on one shared H100.", "rev-vdW-DF2 relaxation of a slab in our DFT code, 11 runs (127 to 133 atoms): 189 to 2,141 s each on 16 vCPUs (AMD EPYC, Intel Xeon).", "rev-vdW-DF2 single point on a slab in our DFT code, with a search for lower electronic states, 4 runs (127 atoms): 50 to 527 s each on 16 vCPUs (AMD EPYC, Intel Xeon).", "a search for a fragment's poses with the learned potential PET-MAD (93 atoms): 1,384 s on 16 vCPUs (AMD EPYC).", "a search for a fragment's poses among spectators with the learned potential PET-MAD (133 atoms): 2,074 s on 16 vCPUs (Intel Xeon).", "a search for spectators' places around a held fragment with the learned potential PET-MAD (133 atoms): 400 s on 16 vCPUs (AMD EPYC).", "r²SCAN+rVV10 single point on a slab in our DFT code, with a search for lower electronic states, 2 runs (127 atoms): 207 to 306 s each on 16 vCPUs (AMD EPYC).", "optB88-vdW single point on a slab in our DFT code, with a search for lower electronic states, 2 runs (127 atoms): 125 to 195 s each on 16 vCPUs (AMD EPYC, Intel Xeon).", "RPBE single point on a slab in our DFT code, with a search for lower electronic states, 2 runs (127 atoms): 81 to 141 s each on 16 vCPUs (AMD EPYC, Intel Xeon).", "rev-vdW-DF2 single point on a slab in our DFT code, with a search for lower electronic states, 2 runs (133 atoms): 227 to 288 s each on 32 vCPUs (AMD EPYC, Intel Xeon).", "rev-vdW-DF2 force constants of an adsorbate by finite differences in our DFT code (133 atoms): 1,359 s on 16 vCPUs (AMD EPYC).", "r²SCAN+rVV10 single point on a slab in our DFT code, with a search for lower electronic states, 2 runs (133 atoms): 251 to 336 s each on 32 vCPUs (AMD EPYC).", "optB88-vdW single point on a slab in our DFT code, with a search for lower electronic states, 2 runs (133 atoms): 181 to 196 s each on 32 vCPUs (AMD EPYC).", "RPBE single point on a slab in our DFT code, with a search for lower electronic states, 2 runs (133 atoms): 173 to 179 s each on 32 vCPUs (AMD EPYC).", "rev-vdW-DF2 relaxation with a molecule's height held in our DFT code, with the learned potential PET-MAD choosing the steps, 2 runs (133 atoms): 412 to 756 s each on 16 vCPUs (AMD EPYC, Intel Xeon)."]}